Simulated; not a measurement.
{"formula": "OsNF3", "space_group": "Cmcm", "property": "electric field gradients and quadrupole couplings", "method": {"name": "r²SCAN+rVV10", "program": "dft", "known_error": "These runs use the DFT code's usual PAW data, as the ground state did."}, "notes": ["The gradients are for atoms at rest. Vzz is the tensor's principal value of largest size. A coupling is the size of eQVzz/h, for the isotope's tabulated quadrupole moment Q (Stone, IAEA, INDC(NDS)-0833, 2021). A site's number counts its element's sites in the structure's order.", "Spin–orbit coupling is left out, which can move the gradients at and beside Os. In our tests it moved some heavy elements' by next to nothing, and Bi's in Bi₂Se₃ by over half.", "We haven't compared a gradient at Os with measurement, so the known error doesn't cover it.", "The gradient at Os depends on how its open d shell is filled, which spin–orbit coupling, left out here, can change. In our tests on four salts of Fe with nearly degenerate d orbitals, the splittings were mostly 1.6 to 3 times too large.", "The remaining notes are on the crystal's structure and ground state.", "r²SCAN+rVV10 can choose the wrong magnetic order, or give one to a crystal that really has none."], "caution": "Some of these results are doubtful; see the notes after them.", "values": {"sites": {"Os": {"Vzz_1e21_V_per_m2": 24.5, "asymmetry": 0.04, "Vzz_axis": "at 79° to its shortest bond (to N)", "isotope": "189Os", "quadrupole_coupling_size_MHz": 510, "highest_NQR_line_MHz": 255}, "N": {"Vzz_1e21_V_per_m2": -2.99, "asymmetry": 0.87, "isotope": "14N", "quadrupole_coupling_size_MHz": 1.48, "highest_NQR_line_MHz": 1.43}, "F1": {"Vzz_1e21_V_per_m2": 18.1, "asymmetry": 0.05}, "F2": {"Vzz_1e21_V_per_m2": 16.5, "asymmetry": 0.44}}}, "structure": {"cell": {"a": 8.066, "b": 5.431, "c": 5.344}, "sites": [["Os", "4c", 0, 0.2126, 0.25], ["N", "4a", 0, 0, 0], ["F", "4b", 0, 0.5, 0], ["F", "8g", 0.2309, 0.2683, 0.25]], "relaxed_in": "r²SCAN+rVV10", "starting_structure": "a guess, made by putting other elements into another crystal's structure, and relaxing or resizing it with learned potentials"}, "ground_state": {"method": "r²SCAN+rVV10", "program": "dft", "energy_above_hull_meV_per_atom": 21, "magnetic_order": "antiferromagnetic", "kind_of_order_is_decided_in_this_method": false}, "notes_on_the_results": {"notes": ["By Löwdin's projections in the DFT code, Os's d orbitals hold 5.69 electrons, and dxy + dx²−y² − (dxz + dyz)/2 − dz² is +0.21, with z along the axis of Vzz. These counts move charge from anions to cations, so they compare only between sites with like neighbours, and to about 0.03 electron. A positive imbalance makes Vzz more positive, but uneven p orbitals, which aren't counted, often outweigh it.", "The gradients are those of the magnetic state, whose order, uneven filling of the orbitals or slight distortion can give a site a gradient or an asymmetry that the structure's symmetry forbids. Where it makes a site's atoms differ, the largest is given. Vzz runs from −2.99 to +2.74 at N. An NQR line leaves out the hyperfine field of that order, which would split it.", "Where the asymmetry is near 1, Vzz's sign and axis say little.", "The remaining notes are on the crystal's structure and ground state.", "The magnetic order is undecided, since the lowest states are too close to rank with confidence.", "In its magnetic order, a distortion shifts atoms by up to 0.02 Å, which is averaged out in the structure that is given.", "In r²SCAN+rVV10, a gap as narrow as this crystal's is often half the real one, or less.", "Spin–orbit coupling takes the ground state's largest spin moment from 0.28 to 0.16 μB."]}, "run_times": {"this_property": ["r²SCAN+rVV10 single point with electric field gradients (20 atoms, 360 k-points, spin-polarised): 53 s on 16 vCPUs (Intel Xeon).", "r²SCAN+rVV10 single point (20 atoms, 360 k-points, spin-polarised): 4.3 min on 16 vCPUs (Intel Xeon).", "Together these used 83 vCPU-minutes."]}}